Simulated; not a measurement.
{"property": "charge levels of a point defect", "host": "monoclinic ZrO₂", "formula": "ZrO2", "space_group": "P2_1/c", "defect": "F on a site of O", "symbol": "F_O", "method": "The defects' values and the gaps are calculated by DFT, and not measured. The main ones are the hybrid HSE06's, with PBE0's and r²SCAN's beside them where those were obtained. The program is the DFT code, a plane-wave PAW code, at 420 eV, with one mean-value k-point in each supercell. In every functional the cell is held at r²SCAN's lattice, and the host's sites and the distances between them are r²SCAN's. At each charge r²SCAN relaxed many starts in the small cell (sites, bonds made or broken, spins and random moves), and the best of those in the main cell. HSE06 then relaxed the best few at the charges that might be stable, with further starts where a carrier might settle on one atom. PBE0, whose gap is wider, relaxed HSE06's lowest states again. Charged cells have Kumagai and Oba's correction (Phys. Rev. B 89, 195205), by our own code, with the static permittivity. Band edges are the perfect crystal's in the same functional, a hybrid's from a coarse mesh plus r²SCAN's change to a fine one, and they aren't shifted to the measured gap. As a check of the size, r²SCAN's lowest structures were relaxed again in the large cell. There is no spin–orbit coupling, dispersion term or vibrational energy. Each run's spin is collinear and fixed. Open shells with no net spin were tried only on dangling bonds in a covalent crystal, or where some moments had turned over by themselves. Holes on separate anions were mostly tried only with parallel spins, so their net spin is undecided.", "known_error": "Against 60 measured levels of pairs, most of them in Si and none a deep one in an oxide, this method's HSE06 missed by 0.09 eV on average and by at most 0.42, so close levels or spins may be in the wrong order, and 14 of the 60 came out metastable or at or beyond a band's edge. Against 18 measured binding energies HSE06 missed by 0.21 eV on average and by at most 0.74, nearly always binding too strongly. Other functionals' values weren't checked against measurements. Levels in wide-gap oxides and nitrides are probably less sure, since they move with the share of exact exchange. The large cell moved about 95% of r²SCAN's levels and bindings by 0.09 eV or less, though it tends to move a layered host's further. Searching 61 defects again, with three times the random moves, found a lower state in HSE06 for 5 of them, by 0.2 to 0.5 eV, and at 7 of 183 stable charges.", "definitions": "Each charge has the lowest sites, shape and spin that were found for it, so a level may join states on unlike sites. Levels are thermodynamic. Stable charges, structures and unlabelled values are HSE06's. A level at or just beyond an edge is of a localised state, and may lie inside the real gap, above all where HSE06's is too narrow. Another functional's values are for the same charges, from its own valence band, and may lie outside its own gap. They're left out where no such state was obtained in it, or its lowest isn't counted. A state isn't counted if a carrier has over 30% of its weight spread on the far half of the atoms, so shallow, hydrogen-like levels are missing, and such a donor or acceptor shows as charged across the gap. Nor is one in which the host breaks down at an extreme charge, by joining its anions with more holes than the parts bring or by further atoms leaving their sites, though most that have a milder charge's shape do count, as do most pairs with v_O at +2. Such states weren't searched in full. A state's energy is its cell's less the perfect cell's, with its electrons exchanged at the valence band's top and no reservoir for its atoms. Its nearest atoms are in Å from its middle. An atom's moment is the spin in its share of the cell, which can be a neighbour's dangling bond's. A small v is a vacancy.", "band_gap_eV": {"HSE06": 5.21, "PBE0": 5.97, "r2SCAN": 4.16}, "stable_charges_in_HSE06": [1, 0], "charge_transition_levels": [{"transition": "(+1/0)", "above_valence_band_eV": {"HSE06": 5.07, "PBE0": 5.48}, "below_conduction_band_in_HSE06_eV": 0.14}], "states": [{"method": "HSE06", "charge": 1, "stable_for_fermi_levels_eV": [0.0, 5.07], "net_spin_μB": 0, "structure": "One F lies on a 3-fold site of O, with 3 Zr at 2.17 to 2.30 Å and 6 O at 2.49 to 2.81 Å.", "energy_eV": {"HSE06": -244.423}, "of_which_Kumagai_Oba_correction_eV": 0.075, "nearest_atoms": ["F 0.00 0.00 0.00", "Zr -1.79 1.20 -0.28", "Zr 1.33 -1.59 -0.75", "Zr 0.84 0.74 2.01", "O 2.27 -0.44 0.93", "O -0.89 1.79 1.59", "O 0.48 -0.78 -2.55", "O -0.37 -0.79 2.64", "O -0.45 -2.57 -0.98", "O -0.47 2.58 -1.01", "O -2.34 -0.33 -1.66", "O -2.76 -0.41 0.96"]}, {"method": "HSE06", "charge": 0, "stable_for_fermi_levels_eV": [5.07, 5.21], "net_spin_μB": 1, "structure": "One F lies on a 3-fold site of O, with 3 Zr at 2.19 to 2.28 Å and 6 O at 2.49 to 2.81 Å. Its largest moments, in μB, are 0.33 on Zr.", "energy_eV": {"HSE06": -239.352}, "of_which_Kumagai_Oba_correction_eV": 0, "nearest_atoms": ["F 0.00 0.00 0.00", "Zr 1.29 -1.61 -0.73", "Zr -1.84 1.22 -0.23", "Zr 0.81 0.70 2.02", "O 2.25 -0.48 0.94", "O -0.93 1.76 1.62", "O 0.46 -0.83 -2.54", "O -0.44 2.56 -1.04", "O -0.39 -0.83 2.64", "O -0.49 -2.60 -0.95", "O -2.39 -0.37 -1.66", "O 1.88 2.20 0.73", "O -2.80 -0.48 0.98"], "next_state_found": {"method": "HSE06", "higher_by_eV": {"HSE06": 0.08}, "net_spin_μB": 1, "structure": "One F lies on a 3-fold site of O, with 3 Zr at 2.16 to 2.31 Å and 5 O at 2.50 to 2.77 Å. Its largest moments, in μB, are 0.24 on Zr."}}, {"method": "HSE06", "charge": -1, "stable_for_fermi_levels_eV": null, "net_spin_μB": 0, "structure": "One F lies between the sites, with 3 Zr at 2.20 to 2.34 Å and 5 O at 2.34 to 2.73 Å. A 3-fold site of O is empty, 1.42 Å from the F.", "energy_eV": {"HSE06": -233.588}, "of_which_Kumagai_Oba_correction_eV": 0.067}, {"method": "HSE06", "charge": -2, "stable_for_fermi_levels_eV": null, "net_spin_μB": 1, "structure": "One F lies between the sites, with 3 Zr at 2.10 to 2.40 Å and 6 O at 2.39 to 2.70 Å. A 4-fold site of O is empty, 1.43 Å from the F. Its largest moments, in μB, are 0.20 on Zr, 0.20 on Zr and 0.13 on Zr.", "energy_eV": {"HSE06": -228.447}, "of_which_Kumagai_Oba_correction_eV": 0.286}, {"method": "HSE06", "charge": -3, "stable_for_fermi_levels_eV": null, "net_spin_μB": 0, "structure": "One F lies between the sites, with 3 Zr at 2.10 to 2.36 Å and 6 O at 2.39 to 2.68 Å. A 4-fold site of O is empty, 1.46 Å from the F.", "energy_eV": {"HSE06": -223.125}, "of_which_Kumagai_Oba_correction_eV": 0.65}, {"method": "HSE06", "charge": -4, "stable_for_fermi_levels_eV": null, "net_spin_μB": 1, "structure": "One F lies between the sites, with 3 Zr at 2.17 to 2.24 Å and 5 O at 2.31 to 2.76 Å. A 4-fold site of O is empty, 1.44 Å from the F. Its largest moments, in μB, are 0.24 on Zr, 0.20 on Zr, 0.10 on Zr and 0.10 on Zr.", "energy_eV": {"HSE06": -217.155}, "of_which_Kumagai_Oba_correction_eV": 1.12}, {"method": "HSE06", "charge": -5, "stable_for_fermi_levels_eV": null, "net_spin_μB": 0, "structure": "One F lies between the sites, with 3 Zr at 2.15 to 2.23 Å and 5 O at 2.31 to 2.78 Å. A 4-fold site of O is empty, 1.42 Å from the F.", "energy_eV": {"HSE06": -211.537}, "of_which_Kumagai_Oba_correction_eV": 1.772}], "search": {"charges_tried": [-5, -4, -3, -2, -1, 0, 1], "r2SCAN_relaxations_in_the_small_cell": 457, "r2SCAN_relaxations_in_the_main_cell": 32, "HSE06_relaxations": 12}, "host_crystal": {"lattice": "relaxed in r²SCAN", "primitive_cell_Å": ["5.1540 0.0000 -0.0098", "0.0000 5.2256 0.0000", "-0.8618 0.0000 5.2606"], "atoms_Å": ["Zr 0.9036 0.2201 1.5249", "Zr 3.3885 5.0055 3.7259", "Zr 3.8195 2.8328 1.0956", "Zr 0.4727 2.3927 4.1552", "O -0.1904 3.8812 2.7459", "O 4.4826 1.3444 2.5049", "O 4.0516 1.2684 5.1352", "O 0.2405 3.9572 0.1156", "O 1.6574 0.8734 3.4432", "O 2.6348 4.3522 1.8076", "O 2.2039 3.4861 4.4379", "O 2.0883 1.7394 0.8129"], "static_permittivity_in_r2SCAN_xx_yy_zz": [22.5, 21.0, 16.8], "supercells": {"small": {"atoms": 72, "nearest_image_Å": 9.6}, "main": {"atoms": 144, "nearest_image_Å": 12.5, "matrix": [[-1, -2, -1], [1, -2, 1], [-2, 1, 1]], "k_point": [0.23, -0.23, 0.208]}, "large": {"atoms": 288, "nearest_image_Å": 16}}}, "notes_on_the_results": {"notes_with_values_in_HSE06_unless_they_name_another_method": ["In HSE06 the host traps a hole by itself, 0.17 eV from the band's edge, so a further one that a defect holds no more than 0.05 eV deeper isn't counted."]}, "run_times": ["search of many r²SCAN relaxations, four at a time, in the small cell, 7 runs (72 atoms): 713 to 2,088 s each on 16 vCPUs (AMD EPYC).", "r²SCAN relaxation, in the main cell, 33 runs: 39 to 471 s each on 8 vCPUs (AMD EPYC).", "HSE06 band edges, in the primitive cell (12 atoms): 15 s on 32 vCPUs (AMD EPYC).", "r²SCAN band edges, in the primitive cell, 2 runs (12 atoms): 4 to 33 s each on 32 vCPUs (AMD EPYC).", "HSE06 relaxation, in the main cell, 13 runs: 6 to 20 s each on one H100.", "r²SCAN relaxation, in the large cell, 5 runs: 4 to 10 s each on one H100.", "PBE0 relaxation, in the main cell, 6 runs: 5 to 12 s each on one H100.", "PBE0 band edges, in the primitive cell (12 atoms): 13 s on 32 vCPUs (AMD EPYC)."]}